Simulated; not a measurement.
{"formula": "Cr2CoPt8", "space_group": "C2/m", "property": "plasma frequency and Fermi velocity", "method": {"name": "r²SCAN", "program": "The DFT code and BoltzTraP2 26.3.1", "known_error": "In our tests on 28 metals, its plasma frequencies missed the measured ones by 13% in the median and were mostly too high, most of all in the magnets Fe and FeSn, at 1.7 and 2.6 times the measured."}, "notes": ["BoltzTraP2 interpolated the bands from 10659 irreducible k-points. The sums over the Fermi surface are at 300 K, without spin–orbit coupling. The plasma frequency is Drude's, unscreened. All electrons are taken to have one mean free path λ, which isn't calculated. Correlations that make electrons heavier are left out.", "These are the figures of the magnetic order that is given, and can change much with that order.", "The remaining notes are on the crystal's structure and ground state.", "r²SCAN puts the magnetic metals Cr, Fe and Co too low in energy beside many of their compounds, so one that has been made can seem unstable, most of all where that element is among its competing phases.", "r²SCAN can give a metal moments that are too large, or that the real one lacks, and can choose the wrong order."], "structure": {"cell": {"a": 13.957, "b": 3.906, "c": 6.176, "beta": 106.14}, "sites": [["Cr", "4i", 0.2746, 0, 0.3606], ["Co", "2a", 0, 0, 0], ["Pt", "4i", 0.0964, 0, 0.451], ["Pt", "4i", 0.1807, 0, 0.9198], ["Pt", "4i", 0.3608, 0, 0.8095], ["Pt", "4i", 0.4532, 0, 0.272]], "relaxed_in": "r²SCAN", "starting_structure": "a calculated one from the Alexandria database"}, "values": {"plasma_frequency_eV": 2.43, "rms_fermi_velocity_1e5_m_per_s": 1.9, "resistivity_times_mean_free_path_1e-16_ohm_m2": 17.7, "lowest_plasma_frequency_eV": 2.22, "highest_plasma_frequency_eV": 2.57, "resistivity_times_mean_free_path_along_best_axis_1e-16_ohm_m2": 15.2, "resistivity_times_mean_free_path_along_worst_axis_1e-16_ohm_m2": 20.9}, "ground_state": {"method": "r²SCAN", "program": "dft", "energy_above_hull_meV_per_atom": 46, "magnetic_order": "antiferromagnetic"}, "notes_on_the_results": {"notes": ["The plasma frequency is 2.57 eV along b, 2.50 at 4° from a and 2.22 at 4° from the normal to the ab plane, with a root mean square of 2.43. On their own k-mesh, these sums have 0.92 states per eV and atom at the Fermi level.", "The resistivity times λ is 15.2 × 10⁻¹⁶ Ω m² along b, 17.9 at 5° from a and 20.9 at 5° from the normal to the ab plane, with a harmonic mean of 17.7."]}, "run_times": {"this_property": ["r²SCAN single point with band energies, 72 runs (22 atoms, 294 k-points, spin-polarised): from 71 s (bands at 274 k-points) to 7.4 min (bands at 266 k-points) on 16 vCPUs, summing to 3.6 h.", "BoltzTraP2, band interpolation and Boltzmann transport, 4 runs (22 atoms, 26 bands): from 5 s (185 irreducible k-points) to 15 s (1,314 irreducible k-points) on 4 vCPUs (AMD EPYC), summing to 34 s.", "BoltzTraP2, band interpolation and Boltzmann transport, 2 runs (22 atoms, 26 bands): 86 s (3,726 irreducible k-points) and 5.8 min (10,659 irreducible k-points) on 32 vCPUs.", "Together these used 61 vCPU-hours."]}}